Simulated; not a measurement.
{"formula": "GaCr5S8", "space_group": "Cm", "property": "dielectric response", "method": {"name": "r²SCAN finite displacements for the vibrations and the Born charges, by forces and Berry phases, and HSE06 perturbation theory for the electronic permittivity, at 0 K, in its magnetic order", "program": "dft", "known_error": "In our tests of this method on magnetic insulators in which HSE06 gave a value, most of them with a U, the electronic permittivity was typically 5% from the measured one (12 crystals, whose mean errors reached 10%), and the static one typically 7% (15, many measured at room temperature, whose mean errors reached 21%)."}, "notes": ["Perturbation theory here doesn't take r²SCAN with spin, so the electronic permittivity is HSE06's, on the same structure.", "The indices and the reflectance, at normal incidence, hold well below the gap and above the vibrations, and the polarisability is by Clausius and Mossotti's relation. A single permittivity is a mean over directions, and the single index and the reflectance follow from the mean electronic permittivity. The principal indices are listed lowest first, and the birefringence is their spread.", "Tensors have x along a and y in the plane of a and b, and a Born tensor is that of the atom at its site's listed position, with a row for each direction of the field. An element's sites are numbered in the structure's order.", "The listed frequencies are harmonic, at Γ and transverse, with each degenerate set given once, and a negative one is imaginary. Stability away from Γ wasn't calculated.", "The remaining notes are on the crystal's structure and ground state.", "r²SCAN can choose the wrong magnetic order, or give one to a crystal that really has none."], "caution": "Some of these results are doubtful; see the notes after them.", "values": {"static_permittivity": null, "electronic_permittivity": 8.86, "ionic_permittivity": null, "refractive_index": 2.98, "principal_refractive_indices": [2.851, 2.941, 3.131], "birefringence": 0.28, "reflectance_below_the_gap": 0.247, "electronic_polarisability_Å3_per_formula_unit": 44.3, "static_permittivity_tensor": null, "electronic_permittivity_tensor": [[8.22, 0, 0.2], [0, 9.8, 0], [0.2, 0, 8.56]], "born_charges_e": [{"site": "Ga", "mean": 2.37, "tensor": [[1.99, 0, -0.43], [0, 2.43, 0], [-0.44, 0, 2.7]]}, {"site": "Cr1", "mean": 2.49, "tensor": [[2.45, 0, -0.18], [0, 3.29, 0], [0.4, 0, 1.73]]}, {"site": "Cr2", "mean": 2.73, "tensor": [[1.24, 0, -0.01], [0, 3.17, 0], [0.4, 0, 3.77]]}, {"site": "Cr3", "mean": 2.38, "tensor": [[3.26, 0, 0.16], [0, 2.73, 0], [-0.1, 0, 1.16]]}, {"site": "Cr4", "mean": 2.32, "tensor": [[1.19, 0, 0.55], [0, 2.7, 0], [0.39, 0, 3.07]]}, {"site": "Cr5", "mean": 2.31, "tensor": [[2.71, 0, 0.13], [0, 2.92, 0], [0.09, 0, 1.3]]}, {"site": "S1", "mean": -1.79, "tensor": [[-2.3, 0, -0.56], [0, -1.31, 0], [-0.63, 0, -1.77]]}, {"site": "S2", "mean": -2.12, "tensor": [[-1.43, 0, 0.21], [0, -2.99, 0], [0.41, 0, -1.93]]}, {"site": "S3", "mean": -1.45, "tensor": [[-0.86, 0, -0.25], [0, -1.78, 0], [-0.34, 0, -1.72]]}, {"site": "S4", "mean": -1.45, "tensor": [[-1.59, 0, -0.2], [0, -1.81, 0], [-0.2, 0, -0.96]]}, {"site": "S5", "mean": -1.99, "tensor": [[-1.26, 0, 0.36], [0, -2.67, 0], [-0.29, 0, -2.05]]}, {"site": "S6", "mean": -1.98, "tensor": [[-1.75, 0, 0.26], [0, -2.49, 0], [0.42, 0, -1.7]]}, {"site": "S7", "mean": -2.14, "tensor": [[-1.2, 0, 0.55], [0, -3.12, 0], [0.41, 0, -2.1]]}, {"site": "S8", "mean": -1.67, "tensor": [[-2.44, 0, -0.59], [0, -1.07, 0], [-0.53, 0, -1.5]]}], "infrared_active_frequencies_cm-1": [-50, 41, 62, 102, 107, 115, 120, 137, 148, 151, 158, 165, 185, 199, 206, 252, 255, 260, 261, 278, 281, 289, 291, 293, 298, 308, 309, 311, 311, 316, 323, 337, 341, 345, 351, 356, 366, 375, 386], "permittivity_that_each_adds": null, "other_optical_frequencies_cm-1": [], "highest_polar_longitudinal_frequency_cm-1": 397}, "structure": {"cell": {"a": 17.942, "b": 3.461, "c": 8.553, "beta": 105.23}, "sites": [["Ga", "2a", 0, 0, 0], ["Cr", "2a", 0.1194, 0, 0.4373], ["Cr", "2a", 0.1629, 0, 0.793], ["Cr", "2a", 0.455, 0, 0.4566], ["Cr", "2a", 0.7523, 0, 0.12], ["Cr", "2a", 0.8043, 0, 0.4829], ["S", "2a", 0.0339, 0, 0.6059], ["S", "2a", 0.2219, 0, 0.3024], ["S", "2a", 0.2874, 0, 0.9673], ["S", "2a", 0.3752, 0, 0.6387], ["S", "2a", 0.5442, 0, 0.2832], ["S", "2a", 0.6254, 0, 0.947], ["S", "2a", 0.6985, 0, 0.6174], ["S", "2a", 0.8823, 0, 0.2986]], "relaxed_in": "r²SCAN", "starting_structure": "a guess, made by putting other elements into another crystal's structure, and relaxing or resizing it with learned potentials"}, "ground_state": {"method": "r²SCAN", "program": "dft", "energy_above_hull_meV_per_atom": 65, "magnetic_order": "ferrimagnetic"}, "notes_on_the_results": {"notes": ["The static permittivity is too unsure to count as a result. A vibration at Γ is imaginary, at 50i cm⁻¹, so in r²SCAN the crystal would distort, unless zero-point motion or heat holds it. The ions' response holds only at a minimum. Moving the atoms along the vibration at 50i cm⁻¹ would lower the space group to P1. From the electrons and the real vibrations alone, the static permittivity would be 14.5 along b, and from 13.5 to 29.8 in the plane of a and c, with a mean of 19.3. That leaves out a polar vibration that came out imaginary or at zero, so a real crystal's value may be far higher for a field along that vibration's dipole.", "The lowest optical vibration's kinetic energy is 88% Ga, and the highest one's 66% S and 34% Cr.", "Where the gap without exact exchange is narrow or closed, as it is here, HSE06's electronic permittivity can be far off.", "For comparison, the crystal was relaxed again and calculated wholly in PBEsol, with a U of 2.8 eV on Cr. Its volume there is 2.2% smaller. Its gap on the k-mesh is then 0.86 eV. That gives a mean electronic permittivity of 12.43 and no firm static one, with the lowest vibration at 35i cm⁻¹. That relaxation, and any run in PBEsol with phonons or Berry phases, count in this record's times, but not in its values.", "The remaining notes are on the crystal's structure and ground state.", "The crystal's relaxation moved far from the starting structure.", "The crystal's relaxation began in space group C2/m with 14 atoms in the primitive cell, and didn't keep that symmetry.", "The crystal lies 65 meV per atom above another structure of this formula, one built by analogy with a form of CuGaCr₄S₈, in space group F-43m.", "Without a U, the gap in r²SCAN of a compound with moments on an open d shell can be several times too narrow."]}, "run_times": {"this_property": ["r²SCAN finite-difference Γ-point phonons with their ground state (14 atoms, 96 k-points, spin-polarised): 17 min on 16 vCPUs (Intel Xeon).", "r²SCAN single point with Berry-phase polarisation, 57 runs (14 atoms, 605 k-points, spin-polarised): 52 s to 4.3 min each on 16 vCPUs, summing to 1.7 h.", "HSE06 single point (14 atoms, 40 k-points, spin-polarised): 2.3 min on 16 vCPUs (Intel Xeon).", "HSE06 DFPT permittivity and Born charges with their ground state (14 atoms, 40 k-points, further k-points of its own for the field's response, spin-polarised): 17 min on 32 vCPUs (Intel Xeon).", "PBEsol+U single point (14 atoms, 60 k-points, spin-polarised): 20 s on 4 vCPUs (Intel Xeon).", "PBEsol+U single point (14 atoms, 192 k-points, spin-polarised): 19 s on 16 vCPUs (Intel Xeon).", "PBEsol+U relaxation, 2 runs (14 atoms, spin-polarised): 30 s (192 k-points, 2 steps) and 39 s (96 k-points, 7 steps) on 16 vCPUs (Intel Xeon).", "PBEsol+U single point with band energies, 3 runs (14 atoms, 192 k-points, spin-polarised): from 24 s (bands at 68 k-points) to 56 s (bands at 170 k-points) on 16 vCPUs (Intel Xeon), summing to 1.8 min.", "PBEsol+U DFPT Γ-point phonons, permittivity and Born charges with their ground state (14 atoms, 96 k-points, further k-points of its own for the field's response, spin-polarised): 5.6 min on 16 vCPUs (Intel Xeon).", "PBEsol+U DFPT Γ-point phonons with their ground state (14 atoms, 405 k-points, spin-polarised): 8.9 min on 16 vCPUs (Intel Xeon).", "Together these used 47 vCPU-hours."]}}